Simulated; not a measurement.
{"formula": "SrPd2Ga", "space_group": "R-3m", "property": "relaxed structure and formation energy", "method": {"name": "r²SCAN", "program": "dft", "known_error": "On alloys and other crystals with few anions or none in our tests, it missed measured formation enthalpies by 0.05 eV per atom and volumes by 1.5% on average. Its competing phases and elements may have used any of our builds. Put on one zero, their energies agreed within 0.13 meV per atom in nine of ten, but about one magnetic run in fifty ended in another state."}, "notes": ["A learned potential took the relaxation's first steps, and DFT finished it. No distortion of lower symmetry was looked for, except any that an order of spins or orbitals brings, so the crystal may be unstable against one.", "The hull is built from a list of measured and predicted phases of these elements, in the same method. Most of those were relaxed by a learned potential and then loosely by DFT, which in a few left the potential's cell as it was.", "In our tests the cohesive energies of 22 transition metals missed by 0.4 eV per atom on average, and a compound carries its elements' errors in proportion.", "The states at the Fermi level are averaged over about 0.1 eV.", "A label such as Sr1 counts that element's sites, in the structure's order.", "The formation energy is relative to fcc Sr (ferromagnetic in r²SCAN, unlike the real metal; the moments lower that metal by about 8 meV per Sr atom), fcc Pd (ferromagnetic in r²SCAN, unlike the real metal; the moments lower that metal by about 10 meV per Pd atom) and α-Ga."], "structure": {"cell": {"a": 5.721, "c": 24.652}, "sites": [["Sr", "3a", 0, 0, 0], ["Sr", "6c", 0, 0, 0.1395], ["Pd", "18h", 0.1651, 0.8349, 0.413], ["Ga", "3b", 0, 0, 0.5], ["Ga", "6c", 0, 0, 0.3316]], "relaxed_in": "r²SCAN", "before_relaxation": {"source": "a guess, made by putting other elements into another crystal's structure, and relaxing or resizing it with learned potentials", "space_group": "R-3m", "cell": {"a": 5.739, "c": 24.538}, "sites": [["Sr", "3a", 0, 0, 0], ["Sr", "6c", 0, 0, 0.1407], ["Pd", "18h", 0.1651, 0.8349, 0.4133], ["Ga", "3b", 0, 0, 0.5], ["Ga", "6c", 0, 0, 0.332]]}}, "values": {"formation_energy_eV_per_atom": -0.76, "energy_above_hull_meV_per_atom": 4, "cohesive_energy_eV_per_atom": 3.97, "band_gap_eV": 0.0, "states_at_fermi_level_per_eV_per_atom": 0.44, "unenhanced_sommerfeld_coefficient_mJ_per_K2_per_mol_of_atoms": 1.03, "density_g_per_cm3": 7.92, "volume_Å3_per_atom": 19.41, "magnetic_order": "none", "dimensions_of_bonding": 3, "is_polar": false, "nearest_neighbours_Å": {"Pd–Ga": 2.54, "Sr–Pd": 3.22, "Sr–Ga": 3.3}, "neighbours": {"Sr1": "6 Ga at 3.30 Å, 2 Sr at 3.44 Å and 12 Pd at 3.47 Å", "Sr2": "9 Pd (6 at 3.22 and 3 at 3.27 Å), 3 Ga at 3.37 Å and 4 Sr (1 at 3.44 and 3 at 3.56 Å)", "Pd": "3 Ga (1 at 2.54, 1 at 2.59 and 1 at 2.70 Å), 4 Pd (2 at 2.83 and 2 at 2.89 Å) and 5 Sr (2 at 3.22, 1 at 3.27 and 2 at 3.47 Å)", "Ga1": "6 Pd at 2.70 Å and 6 Sr at 3.37 Å [icosahedron]", "Ga2": "6 Pd (3 at 2.54 and 3 at 2.59 Å), 3 Sr at 3.30 Å and 3 Ga at 3.30 Å"}, "lowest_mixture_of_other_formulas": [{"formula": "SrPd3Ga2", "space_group": "P6/mmm", "share_of_atoms": 0.643, "formation_energy_eV_per_atom": -0.812, "structure_is_from": "OQMD"}, {"formula": "Sr2Pd3", "space_group": "Cmce", "share_of_atoms": 0.179, "formation_energy_eV_per_atom": -0.644, "structure_is_from": "OQMD"}, {"formula": "Sr2Pd2Ga", "space_group": "Fdd2", "share_of_atoms": 0.179, "formation_energy_eV_per_atom": -0.71, "structure_is_by_analogy": true}], "energy_above_that_mixture_meV_per_atom": 4}, "notes_on_the_results": {"notes": ["Another structure of this formula, one from Alexandria in space group P6_3/mmc, lies 25 meV per atom above the crystal.", "The relaxed crystal is itself among the listed phases, one built by analogy with a form of LiSrPd₂.", "No lower state came from starting with parallel spins."]}, "run_times": {"relaxation_and_ground_state": ["The learned potential PET-MAD, first guess at the structure, which DFT may not use (12 atoms): 12 s on 4 vCPUs (Intel Xeon).", "r²SCAN single point, 5 runs (12 atoms): from 13 s (49 k-points, spin-polarised) to 31 s (392 k-points) on 4 vCPUs (Intel Xeon), summing to 1.8 min.", "r²SCAN relaxation (12 atoms, 196 k-points, 5 steps): 24 s on 16 vCPUs (Intel Xeon).", "r²SCAN single point with band energies (12 atoms, 196 k-points, bands at 151 k-points): 12 s on 16 vCPUs (AMD EPYC).", "Together these used 18 vCPU-minutes."]}}